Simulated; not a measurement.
{"formula": "Al3O3N", "space_group": "R-3m", "property": "point defect", "of": {"defect": "N vacancy"}, "method": {"name": "DD-RSH-CAM supercell at one k-point, with the atoms held where r²SCAN left them after a search in PBEsol, and corrected for its size", "program": "VASP 6.6.1, with our DFT code for the band gap and the permittivities, and pydefect 0.10.1 for the correction", "known_error": "Seven anion vacancies' levels were 0.2 eV from measured ones on average."}, "notes": ["Charges from +3 to −3 were calculated, in a supercell of 84 atoms whose images lie 9.8 Å apart. There, at one mean-value k-point, away from Γ, VASP relaxed 16 defect structures with PBEsol, and then, with r²SCAN, the best at each charge that the defect held. A relaxation stops, often at its first step in the second functional, once it is predicted to gain under 4 meV more in the first or 8 meV in the second, and that gain is counted. One that runs out of steps may have up to 50 meV left. The size correction (after Kumagai and Oba) uses a static permittivity of 9.6 to 10.2 by axis.", "In our tests on nine oxides of Zn, Cd or main-group metals, DD-RSH-CAM's gap was always wider than the measured one, by 0.7 eV on average. So this gap may be too wide, and levels may lie nearer one edge or both than is given.", "The remaining notes are on the crystal's structure and ground state.", "The gap in r²SCAN is typically 20 to 30% too narrow, by our tests."], "caution": "Some of these results are doubtful; see the notes after them.", "values": {"host_band_gap_eV": 7.31, "stable_charges": [3, 2, 1, 0, -1, -3], "further_charges_may_be_stable": true, "transition_levels": [{"charges": "+3/+2", "above_valence_band_eV": 2.12, "below_conduction_band_eV": 5.19}, {"charges": "+2/+1", "above_valence_band_eV": 2.6, "below_conduction_band_eV": 4.72}, {"charges": "+1/0", "above_valence_band_eV": 6.12, "below_conduction_band_eV": 1.19}, {"charges": "0/-1", "above_valence_band_eV": 6.74, "below_conduction_band_eV": 0.57}, {"charges": "-1/-3", "above_valence_band_eV": 6.99, "below_conduction_band_eV": 0.32}]}, "structure": {"cell": {"a": 5.617, "c": 13.954}, "sites": [["Al", "3a", 0, 0, 0], ["Al", "6c", 0, 0, 0.3675], ["Al", "9d", 0.5, 0, 0.5], ["O", "18h", 0.1579, 0.8421, 0.0826], ["N", "6c", 0, 0, 0.2376]], "relaxed_in": "r²SCAN", "starting_structure": "a calculated one from the Materials Project"}, "ground_state": {"method": "r²SCAN", "program": "our DFT code", "energy_above_hull_meV_per_atom": 57, "magnetic_order": "none"}, "notes_on_the_results": {"notes": ["VASP then ran DD-RSH-CAM on seven of the defect's structures and on the perfect cell, with the atoms held. Those are the states that were stable in r²SCAN or might become so, and the hybrid hasn't tested any other charge. The valence-band top is the perfect cell's highest level, moved by r²SCAN's step from its k-point to the true top, and the gap of 7.3 eV is DD-RSH-CAM's by our DFT code. DD-RSH-CAM's share of exact exchange falls from 100% at short range to 30% at long range, which is the inverse of the crystal's electronic permittivity, and is half way between at 0.3 Å.", "As the Fermi level rises through the gap, the defect's charge goes from +3 to +2, then +1, then 0, then −1, then −3. (+3/+2) lies 2.12 eV above the valence-band top and 5.19 eV below the conduction-band bottom. (+2/+1) lies 2.60 eV above the valence-band top and 4.72 eV below the conduction-band bottom. (+1/0) lies 6.12 eV above the valence-band top and 1.19 eV below the conduction-band bottom. (0/−1) lies 6.74 eV above the valence-band top and 0.57 eV below the conduction-band bottom. (−1/−3) lies 6.99 eV above the valence-band top and 0.32 eV below the conduction-band bottom. It takes more than one electron at once (negative U), and there the charge −2 lies 0.21 eV higher.", "Counting from the valence-band top, the study from r²SCAN's energies, in HSE06's gap of 5.9 eV, has (+3/+2) at 1.14 eV; (+2/+1) at 1.72 eV; (+1/0) at 5.22 eV. That puts (+3/+2) 4.71 eV, (+2/+1) 4.13 eV and (+1/0) 0.64 eV below HSE06's conduction-band bottom.", "At a charge of +3, its 4 nearest Al (at first 1.81 to 1.90 Å away) move by 0.2 to 0.6 Å outwards. At a charge of +2, with one unpaired electron, its 4 nearest Al (at first 1.81 to 1.90 Å away) move about 0.2 Å outwards. At a charge of +1, its 4 nearest Al (at first 1.81 to 1.90 Å away) move about 0.05 Å outwards. At a charge of 0, with one unpaired electron and 39% of the atoms' spin on one Al, its 4 nearest Al (at first 1.81 to 1.90 Å away) move by under 0.05 Å on average. At a charge of −1, its 4 nearest Al (at first 1.81 to 1.90 Å away) move by under 0.05 Å on average.", "The study in r²SCAN has these doubts, which the hybrid hasn't tested. With the Fermi level at the valence-band top, O on N's site and a distant vacancy of O together cost 2.1 eV less, so there this vacancy may turn into such a pair.", "Another form of this crystal is 4 meV per atom lower, so this one may be unstable to a distortion that this supercell can't hold."]}, "run_times": {"this_property": ["Our DFT code, r²SCAN DFPT permittivity and Born charges with their ground state (14 atoms, 4×4×4 k-mesh, further k-points of its own for the field's response): 6 s on 16 vCPUs (AMD EPYC).", "Our DFT code, RPA@r²SCAN dielectric matrix at one q-point with its ground state (14 atoms, 4 k-points, 1,141 empty bands, 150 eV screening cutoff): 10 s on 16 vCPUs (AMD EPYC).", "Our DFT code, DD-RSH-CAM single point (14 atoms, 50 k-points): 15 s on 16 vCPUs (AMD EPYC).", "Our DFT code, r²SCAN single point (14 atoms, 4×4×4 k-mesh): 5 s on 4 vCPUs (AMD EPYC).", "Our DFT code, HSE06 single point (14 atoms, 50 k-points): 9 s on 16 vCPUs (AMD EPYC).", "Our DFT code, r²SCAN single point with band energies (14 atoms, 5×5×5 k-mesh, bands at 4 k-points): 9 s on 4 vCPUs (AMD EPYC).", "Our DFT code, r²SCAN DFPT Γ-point phonons, permittivity and Born charges with their ground state (14 atoms, 4×4×4 k-mesh, further k-points of its own for the field's response): 13 s on 16 vCPUs (AMD EPYC).", "pydefect, finite-size charge corrections, 25 runs: 2 to 6 s each on 4 vCPUs, summing to 70 s.", "Its runs, timed or not, include those on the perfect crystal, and the semilocal search for the defect's structures."]}}